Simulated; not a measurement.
{"material": "amorphous Si₆₄H₃₆ at 2.053 g/cm³", "family": "covalent amorphous films", "design": {"base": "Si", "second": "H", "second_percent": 36, "third": null, "third_percent": 0, "fourth": null, "fourth_percent": 0, "packing": 96}, "nominal_atomic_percent": {"H": 36.0, "Si": 64.0}, "method": "One cell of this glass, which learned potentials quenched from the melt and DFT then relaxed. One cell's values scatter about the glass's. Springs hindered gas molecules from forming while it was hot, and where there is Si they also hinder any O from bonding to C or H. The density is an input. So fast a quench leaves far more dangling bonds than a real film has, and the composition may really crystallise or unmix. VASP then calculated the cells in r²SCAN+rVV10 at one k-point, without spin. A cell counts as relaxed if no force is over 0.15 eV/Å. A learned potential proposes how the ions follow a strain or a field, and directions in which it slides are pinned. That can leave one cell's modulus a fifth too high. The moduli are Voigt's averages, an upper bound. Neighbours are counted within 0.4 Å of the sum of their covalent radii but not across four-membered rings, and their means are over the atoms other than hydrogen. The mean bond length averages each kind of bond's median, and leaves out bonds to hydrogen. The formation energy is from the elements' crystals and molecules, whose runs had their own cutoff and k-meshes, with no correction. The electrons' responses are plain r²SCAN's. The spectrum is of independent electrons on a finer mesh, with the empty bands raised by HSE06's shift. The index is at 633 nm, from ε∞ in a finite field, with that spectrum's dispersion. A defect's absorption can pull a cell's index below √ε∞.", "check_against_measurements": {"summary": "Against measurements on deposited films, at their measured densities, this method's mean error, and its root-mean-square error in a change, were: Young's modulus 15% high and 31% (9 cases, and 4 with no value); index 31% high and 76% (10 cases, and 7 with no value); dielectric constant κ 4% low and 23% (13 cases, and 1 with no value). Over amorphous materials of all sorts, they were 1% high and 2% for 50 bond lengths, and 1% high and 13% for 53 coordination numbers. The index did no better than predicting no change. No formation energy or thermal conductivity was compared.", "properties": {"Young's modulus": {"bar": "missed, with an error in a change of 31%, against a bar of 22% and 143% for predicting no change", "least_change_taken_as_resolved": "37%"}, "dielectric constant κ": {"bar": "missed, with an error in a change of 23%, against a bar of 15% and 40% for predicting no change", "least_change_taken_as_resolved": "27%"}, "mean bond length": {"bar": "missed, with an error in a change of 2.7% among films, against a bar of 2% and 22% for predicting no change", "least_change_taken_as_resolved": "4%"}, "mean coordination number": {"bar": "missed, with an error in a change of 13% (15% among films), against a bar of 10% and 69% for predicting no change", "least_change_taken_as_resolved": "17%"}}, "failed": {"refractive index": "an error in a change of 76%, against a bar of 3.5% and 18% for predicting no change"}}, "atoms_in_the_cell": {"H": 48, "Si": 85}, "density_g_per_cm3": 2.053, "youngs_modulus_gpa": 74.296, "mean_coordination": 4.0, "mean_bond_length_angstrom": 2.334, "formation_energy_ev_per_atom": 0.203, "pressure_gpa": 2.998, "bulk_modulus_gpa": 53.478, "shear_modulus_gpa": 29.286, "failures": [], "structure_from_the_learned_potential": {"cubic_cell_side_angstrom": 12.536, "positions_angstrom": {"H": [[8.283, 4.543, 6.233], [9.899, 8.522, 3.298], [11.82, 5.54, 8.667], [6.843, 0.072, 11.069], [10.375, 11.113, 0.324], [7.559, 10.134, 11.558], [10.897, 7.921, 10.396], [9.733, 4.109, 1.948], [8.474, 3.49, 8.533], [8.55, 4.765, 3.984], [10.453, 8.033, 1.2], [5.599, 6.157, 8.044], [7.838, 1.488, 9.173], [2.449, 5.589, 10.957], [10.741, 1.98, 1.743], [0.927, 2.476, 9.233], [10.199, 4.574, 7.613], [10.304, 0.96, 11.477], [5.679, 3.588, 2.138], [1.212, 3.827, 10.751], [9.274, 10.422, 3.285], [11.331, 3.534, 9.034], [11.387, 5.758, 1.778], [1.386, 0.567, 8.951], [8.993, 3.836, 11.126], [12.494, 3.777, 0.955], [7.766, 6.837, 5.663], [11.389, 11.93, 10.001], [2.251, 7.512, 0.553], [9.255, 6.425, 2.464], [5.92, 6.149, 0.878], [8.002, 1.75, 11.705], [7.3, 5.207, 2.035], [9.878, 11.141, 5.346], [8.663, 9.705, 1.311], [8.003, 7.902, 2.759], [2.383, 9.554, 1.282], [10.56, 9.714, 8.816], [7.259, 1.164, 5.566], [0.597, 5.773, 0.412], [7.642, 3.649, 0.562], [12.366, 1.67, 0.105], [11.216, 5.896, 11.618], [8.111, 5.806, 12.494], [9.688, 10.884, 10.971], [9.558, 0.597, 0.605], [7.288, 12.398, 0.516], [2.884, 3.593, 12.28]], "Si": [[12.437, 6.666, 11.99], [10.991, 4.948, 4.778], [6.483, 7.458, 10.396], [2.092, 9.005, 6.104], [11.863, 8.429, 0.918], [4.1, 8.272, 3.0], [8.629, 7.508, 6.684], [10.728, 0.714, 10.086], [1.705, 4.326, 6.818], [11.239, 10.778, 4.855], [0.405, 8.099, 2.957], [9.115, 1.027, 4.334], [8.016, 7.251, 12.156], [0.806, 11.391, 11.839], [10.232, 5.342, 2.614], [5.483, 9.394, 7.766], [0.179, 7.905, 7.095], [1.146, 1.098, 12.236], [6.109, 1.546, 6.435], [12.048, 11.862, 2.927], [5.988, 3.737, 10.321], [1.065, 10.225, 9.864], [11.869, 1.207, 6.938], [7.326, 4.432, 8.55], [12.343, 11.461, 6.757], [2.401, 0.43, 5.18], [4.978, 5.789, 10.644], [0.772, 3.997, 2.172], [1.82, 11.789, 3.252], [5.427, 12.438, 11.47], [7.35, 4.341, 3.221], [0.666, 5.964, 8.303], [2.256, 2.859, 11.141], [7.926, 11.178, 8.502], [5.912, 12.195, 7.774], [11.952, 9.769, 8.288], [10.879, 7.079, 5.892], [4.408, 1.463, 4.864], [1.564, 6.622, 10.367], [5.573, 0.86, 2.947], [5.82, 10.769, 5.84], [8.409, 11.617, 3.307], [3.05, 6.792, 1.576], [2.662, 8.662, 10.531], [4.708, 1.132, 0.765], [1.004, 2.285, 5.769], [7.777, 3.206, 11.702], [4.152, 6.075, 8.478], [2.534, 5.476, 4.957], [1.407, 6.015, 3.004], [8.568, 10.062, 10.46], [5.641, 4.823, 4.681], [2.541, 0.711, 1.525], [2.113, 11.265, 6.711], [4.633, 3.442, 1.07], [11.067, 8.576, 4.206], [2.283, 11.923, 8.893], [11.057, 1.449, 3.094], [7.583, 2.038, 2.925], [4.496, 6.86, 4.895], [12.32, 3.151, 4.045], [4.616, 5.634, 0.367], [8.068, 6.693, 8.815], [5.651, 9.601, 1.845], [9.399, 7.846, 10.393], [2.187, 9.436, 3.74], [4.912, 10.352, 12.227], [2.629, 10.081, 12.448], [4.958, 9.191, 10.131], [9.657, 1.652, 6.503], [11.721, 10.769, 0.833], [7.652, 9.658, 6.798], [3.987, 7.861, 6.934], [7.703, 8.595, 1.489], [8.951, 0.716, 8.552], [3.716, 3.577, 4.269], [4.048, 2.555, 9.627], [2.752, 2.906, 2.292], [5.907, 3.834, 6.788], [3.765, 3.907, 7.755], [9.645, 3.974, 6.376], [12.029, 2.228, 8.996], [4.355, 0.25, 9.426], [8.332, 0.422, 1.398], [6.144, 11.208, 3.508]]}}, "structure_relaxed_by_dft": {"cubic_cell_side_angstrom": 12.536, "positions_angstrom": {"H": [[8.249, 4.456, 6.131], [9.892, 8.561, 3.309], [11.806, 5.518, 8.724], [6.878, 0.079, 11.055], [10.376, 11.158, 0.325], [7.526, 10.121, 11.556], [10.905, 7.933, 10.374], [9.736, 4.129, 1.872], [8.501, 3.495, 8.538], [8.575, 4.835, 3.919], [10.429, 8.064, 1.202], [5.622, 6.2, 8.022], [7.849, 1.47, 9.172], [2.421, 5.606, 11.034], [10.727, 1.965, 1.731], [0.871, 2.509, 9.249], [10.19, 4.581, 7.539], [10.244, 0.905, 11.496], [5.751, 3.583, 2.072], [1.252, 3.833, 10.697], [9.234, 10.427, 3.319], [11.228, 3.506, 9.023], [11.414, 5.784, 1.732], [1.413, 0.597, 8.932], [8.992, 3.862, 11.123], [12.529, 3.805, 0.917], [7.776, 6.767, 5.645], [11.409, 11.905, 10.019], [2.273, 7.544, 0.56], [9.28, 6.468, 2.417], [5.899, 6.164, 0.88], [8.016, 1.746, 11.69], [7.299, 5.21, 1.959], [9.908, 11.188, 5.363], [8.687, 9.705, 1.363], [7.994, 7.854, 2.781], [2.412, 9.576, 1.309], [10.519, 9.705, 8.763], [7.284, 1.199, 5.558], [0.57, 5.816, 0.421], [7.628, 3.651, 0.563], [12.358, 1.677, 0.096], [11.17, 5.938, 11.615], [8.132, 5.81, 12.53], [9.694, 10.866, 11.016], [9.531, 0.527, 0.645], [7.235, 12.404, 0.535], [2.882, 3.61, 12.293]], "Si": [[12.398, 6.699, 11.991], [10.967, 4.931, 4.717], [6.502, 7.443, 10.41], [2.06, 8.99, 6.11], [11.84, 8.453, 0.909], [4.103, 8.27, 3.008], [8.64, 7.456, 6.662], [10.715, 0.68, 10.111], [1.713, 4.351, 6.832], [11.262, 10.788, 4.871], [0.391, 8.11, 2.942], [9.118, 1.031, 4.331], [8.038, 7.252, 12.172], [0.831, 11.406, 11.85], [10.24, 5.363, 2.538], [5.497, 9.273, 7.77], [0.162, 7.875, 7.115], [1.151, 1.119, 12.247], [6.14, 1.589, 6.426], [12.066, 11.862, 2.936], [5.985, 3.734, 10.311], [1.04, 10.218, 9.879], [11.883, 1.201, 6.957], [7.343, 4.428, 8.558], [12.374, 11.461, 6.766], [2.404, 0.42, 5.208], [4.964, 5.791, 10.637], [0.785, 3.994, 2.154], [1.841, 11.787, 3.26], [5.462, 12.455, 11.482], [7.371, 4.374, 3.174], [0.655, 5.938, 8.35], [2.282, 2.864, 11.145], [7.924, 11.151, 8.485], [5.929, 12.228, 7.739], [11.931, 9.764, 8.287], [10.895, 7.046, 5.867], [4.397, 1.49, 4.899], [1.557, 6.63, 10.402], [5.567, 0.89, 2.978], [5.78, 10.729, 5.891], [8.372, 11.623, 3.354], [3.043, 6.795, 1.584], [2.654, 8.66, 10.557], [4.711, 1.142, 0.769], [1.009, 2.291, 5.784], [7.781, 3.208, 11.699], [4.177, 6.032, 8.457], [2.51, 5.477, 4.954], [1.391, 6.018, 2.997], [8.559, 10.069, 10.476], [5.668, 4.841, 4.648], [2.548, 0.722, 1.54], [2.144, 11.247, 6.734], [4.641, 3.443, 1.07], [11.067, 8.588, 4.212], [2.275, 11.919, 8.912], [11.056, 1.442, 3.084], [7.591, 2.065, 2.934], [4.487, 6.851, 4.884], [12.337, 3.133, 4.033], [4.598, 5.63, 0.366], [8.086, 6.69, 8.815], [5.664, 9.612, 1.87], [9.405, 7.849, 10.4], [2.182, 9.43, 3.738], [4.932, 10.367, 12.239], [2.644, 10.08, 12.463], [4.954, 9.177, 10.141], [9.672, 1.625, 6.499], [11.721, 10.79, 0.831], [7.642, 9.595, 6.819], [3.941, 7.823, 6.928], [7.717, 8.591, 1.519], [8.96, 0.688, 8.541], [3.729, 3.599, 4.291], [4.062, 2.525, 9.616], [2.777, 2.922, 2.318], [5.941, 3.878, 6.769], [3.79, 3.869, 7.736], [9.632, 3.944, 6.315], [11.978, 2.224, 9.021], [4.368, 0.207, 9.431], [8.288, 0.409, 1.426], [6.098, 11.229, 3.557]]}}, "run_times": ["melt and quenches on learned NEPs in LAMMPS, and an anneal on PET-MAD-S 1.6, 6 runs (133 to 134 atoms): 6,898 to 7,056 s each on 4 vCPUs (AMD EPYC).", "r²SCAN+rVV10 relaxation in VASP, 6 runs (133 to 134 atoms): 238 to 687 s each on 16 vCPUs (AMD EPYC, Intel Xeon).", "r²SCAN response to a field in VASP, 4 runs (133 to 134 atoms): 935 to 1,169 s each on 16 vCPUs (AMD EPYC).", "r²SCAN+rVV10 force constants in VASP, 4 runs (133 to 134 atoms): 531 to 1,147 s each on 16 vCPUs (AMD EPYC).", "r²SCAN+rVV10 elastic constants in VASP, 6 runs (133 to 134 atoms): 482 to 741 s each on 16 vCPUs (AMD EPYC, Intel Xeon).", "HSE06 levels in VASP, 4 runs (133 to 134 atoms): 66 to 117 s each on 16 vCPUs (AMD EPYC).", "r²SCAN optical spectrum in VASP, 4 runs (133 to 134 atoms): 307 to 432 s each on 16 vCPUs (AMD EPYC, Intel Xeon)."]}